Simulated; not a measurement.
{"formula": "C16H14Cr2O4Se", "space_group": "C2/c", "property": "relaxed structure and formation energy", "method": {"name": "r²SCAN+rVV10", "program": "dft", "known_error": "On molecular and organic crystals with hydrogen in our tests, none with a Hubbard U, it put 14 formation energies 0.1 eV per atom below their measured enthalpies, and made volumes 5% too small, on average. Its competing phases and elements may have used any of our builds. Put on one zero, their energies agreed within 0.13 meV per atom in nine of ten, but about one magnetic run in fifty ended in another state."}, "notes": ["DFT took every step of the relaxation. No distortion of lower symmetry was looked for, except any that an order of spins or orbitals brings, so the crystal may be unstable against one.", "The hull is built from a list of measured and predicted phases of these elements, in the same method. Most of those were relaxed by a learned potential and then loosely by DFT, which in a few left the potential's cell as it was.", "In our tests the cohesive energies of 22 transition metals missed by 0.4 eV per atom on average, and a compound carries its elements' errors in proportion.", "The formation energy leaves out zero-point energy, which matters with so much hydrogen.", "The cohesive energy is relative to free atoms, and not to free molecules.", "An organic compound can lie far above the hull and still keep, since its bonds change only over high barriers.", "The groups are judged by their atoms' distances, and leave out bonds to metals.", "A label such as H1 counts that element's sites, in the structure's order.", "Our list of phases has no other structure of this formula, so none was compared."], "caution": "Some of these results are doubtful; see the notes after them.", "values": {"formation_energy_eV_per_atom": -0.222, "energy_above_hull_meV_per_atom": 311, "cohesive_energy_eV_per_atom": 5.02, "band_gap_eV": 1.52, "gap_is_direct": true, "least_direct_gap_eV": 1.52, "density_g_per_cm3": 1.93, "volume_Å3_per_atom": 10.56, "magnetic_order": "none", "covalent_groups_of_non_metals_per_formula_unit": {"C6H7": 2, "CO": 4}, "dimensions_of_bonding": 0, "is_polar": false, "nearest_neighbours_Å": {"H–C": 1.08, "C–O": 1.16, "C–C": 1.42, "Cr–C": 1.82, "Cr–Se": 2.18}, "neighbours": {"Cr": "7 C (2 at 1.82 to 1.83 and 5 at 2.16 to 2.23 Å, the nearest two 90° apart) and 1 Se at 2.18 Å", "H1, H2, H3, H4, H5, H6 and H7": "1 C at 1.08 to 1.09 Å", "C1 and C3": "1 O at 1.16 Å and 1 Cr at 1.82 to 1.83 Å (O–C–Cr 175 to 177°)", "C2": "3 H at 1.09 Å and 1 C at 1.49 Å", "C4": "3 C (2 at 1.42 and 1 at 1.49 Å) and 1 Cr at 2.23 Å", "C5, C6, C7 and C8": "1 H at 1.08 Å, 2 C at 1.42 to 1.43 Å (C–C–C 108 to 109°) and 1 Cr at 2.16 to 2.22 Å", "O1 and O2": "1 C at 1.16 Å", "Se": "2 Cr at 2.18 Å (179° apart)"}, "lowest_mixture_of_other_formulas": [{"formula": "CH4", "space_group": "I-43m", "share_of_atoms": 0.405, "formation_energy_eV_per_atom": -0.258, "structure_is_from": "the Materials Project"}, {"formula": "C", "share_of_atoms": 0.351}, {"formula": "CrO(OH)", "space_group": "Pmn2_1", "share_of_atoms": 0.216, "formation_energy_eV_per_atom": -1.982, "structure_is_from": "the Materials Project"}, {"formula": "Se", "share_of_atoms": 0.027}], "energy_above_that_mixture_meV_per_atom": 311}, "structure": {"cell": {"a": 10.015, "b": 7.721, "c": 20.755, "beta": 103.24}, "sites": [["Cr", "8f", 0.0734, 0.0089, 0.1588], ["H", "8f", 0.0093, 0.3613, 0.0425], ["H", "8f", 0.0284, 0.1755, -0.005], ["H", "8f", 0.1533, 0.3404, 0.0079], ["H", "8f", 0.1644, 0.3746, 0.1713], ["H", "8f", 0.1538, 0.3598, 0.321], ["H", "8f", 0.1841, 0.3605, 0.7477], ["H", "8f", 0.2124, 0.0758, 0.5534], ["C", "8f", 0.0457, 0.2205, 0.6404], ["C", "8f", 0.0828, 0.2686, 0.0312], ["C", "8f", 0.094, 0.0586, 0.3955], ["C", "8f", 0.1605, 0.1794, 0.0921], ["C", "8f", 0.1951, 0.2487, 0.1573], ["C", "8f", 0.219, 0.0108, 0.0949], ["C", "8f", 0.2107, 0.5238, 0.8385], ["C", "8f", 0.2255, 0.376, 0.8002], ["O", "8f", 0.0366, 0.3664, 0.6272], ["O", "8f", 0.1974, 0.0946, 0.4308], ["Se", "4e", 0, 0.0102, 0.25]], "relaxed_in": "r²SCAN+rVV10", "before_relaxation": {"source": "a measured one from the Crystallography Open Database", "space_group": "C2/c", "cell": {"a": 10.462, "b": 8.069, "c": 21.116, "beta": 102.84}, "sites": [["Cr", "8f", 0.0706, 0.0366, 0.1588], ["H", "8f", 0.0122, 0.3597, 0.045], ["H", "8f", 0.0274, 0.205, 0.0028], ["H", "8f", 0.1316, 0.347, 0.0118], ["H", "8f", 0.163, 0.377, 0.1682], ["H", "8f", 0.1661, 0.414, 0.3254], ["H", "8f", 0.196, 0.3334, 0.7587], ["H", "8f", 0.2068, 0.0322, 0.558], ["C", "8f", 0.0476, 0.1895, 0.6452], ["C", "8f", 0.074, 0.286, 0.0324], ["C", "8f", 0.0954, 0.0774, 0.3934], ["C", "8f", 0.1524, 0.1986, 0.0924], ["C", "8f", 0.1852, 0.2658, 0.1554], ["C", "8f", 0.2092, 0.0412, 0.0952], ["C", "8f", 0.2216, 0.49, 0.8406], ["C", "8f", 0.2373, 0.3502, 0.8046], ["O", "8f", 0.039, 0.3296, 0.6357], ["O", "8f", 0.1958, 0.104, 0.427], ["Se", "4e", 0, 0.0396, 0.25]]}}, "measured": ["Measured at an unlisted temperature: a = 10.462 Å, b = 8.069 Å, c = 21.116 Å and β = 102.84° (Marsh, Acta Crystallographica B, 2009; COD 2104477). The relaxed volume is 10.1% smaller. In the measured cell, the relaxed fractional coordinates put the farthest atom 0.46 Å from its measured place."], "notes_on_the_results": {"notes": ["Its volume ends 10% smaller than in the measured structure from which it began. The calculation leaves out thermal and zero-point expansion.", "The strongest bonds, judged by their lengths, form separate Cr₂H₁₄C₁₆O₄Se groups, and the shortest contact between those is H–O at 2.44 Å. Between atoms other than H it is C–O at 2.99 Å.", "Started from a learned potential's guess instead, DFT ends with 74 of the 74 atoms over 0.15 Å from the places that are given, by up to 2.04 Å for H, in a cell that is strained by up to 3%, and with other spins. That is 232 meV higher for all 74 atoms together, though on another k-mesh.", "The formation energy is relative to antiferromagnetic bcc Cr, H₂ molecules, graphite, O₂ molecules and trigonal Se.", "No moments survive from a start with parallel spins.", "The band gap is direct, at the zone-boundary point k = (0.5, 0.5, 0). The valence bands are as high at a point near k = (0, 0.59, 0), to within 0.01 eV. Here k is in the reciprocal axes of the conventional cell.", "In our tests on crystals of molecules, so narrow a gap in r²SCAN+rVV10 was typically 25 to 40% narrower than HSE06's."]}, "run_times": {"relaxation_and_ground_state": ["The learned potential PET-OMat, first guess at the structure, which DFT may not use (74 atoms): 50 s on 4 vCPUs (AMD EPYC).", "r²SCAN+rVV10 single point, 21 runs: from 8 s (74 atoms, 15 k-points, light settings) to 52 s (74 atoms, 64 k-points, spin-polarised) on 16 vCPUs (Intel Xeon), summing to 9.6 min.", "r²SCAN+rVV10 relaxation, 16 runs (74 atoms): from 12 s (24 k-points, 2 steps) to 3.1 min (24 k-points, spin-polarised, 14 steps) on 16 vCPUs, summing to 20 min.", "r²SCAN+rVV10 single point with band energies, 2 runs (74 atoms, 15 k-points): 21 s (bands at 36 k-points) and 42 s (bands at 59 k-points) on 16 vCPUs (Intel Xeon).", "Together these used 8.2 vCPU-hours."]}}